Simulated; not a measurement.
{"formula": "CsErZnSe3", "space_group": "Cmcm", "property": "the gap in a hybrid made for molecules, with unscreened exchange at long range", "method": {"name": "a long-range corrected hybrid, starting from the crystal as relaxed in r²SCAN+rVV10", "program": "dft", "settings": {"hybrid": "LC-wPBE"}, "run_in": "LC-ωPBE", "as_run": ["The DFT code calculated the crystal as relaxed in r²SCAN+rVV10, with no atom moved, in LC-ωPBE, which has no exact exchange at short range and 100% at long range, on PBE."], "in_general": "CAM-B3LYP (Yanai et al., 2004) and LC-ωPBE (Vydrov and Scuseria, 2006) lack a crystal's screening. Spin–orbit coupling and zero-point motion are left out. Allowing for those, in our tests CAM-B3LYP's gaps were 1 to 3 eV too wide in semiconductors and main-group oxides, and LC-ωPBE's 4 to 5, reaching 5 and 7 with partly filled d shells. CAM-B3LYP was within about 1 eV in alkali halides and alkaline-earth fluorides. The DFT code gives the levels and the moments. Our own scripts find the band edges, taking levels between the k-mesh's points from a like hybrid of shorter range.", "caveats": ["The 4f electrons of Er are held in the core, so these bands lack their levels, some of which may really lie inside a gap.", "Our PAW files hold the 4f electrons of Er in the core, as those of a trivalent ion, so its 4f moments and levels are left out unless a method treats that shell by name."]}, "notes": ["The DFT code calculated the crystal as relaxed in r²SCAN+rVV10, with no atom moved, in LC-ωPBE, which has no exact exchange at short range and 100% at long range, on PBE.", "The 4f electrons of Er are held in the core, so these bands lack their levels, some of which may really lie inside a gap."], "structure": {"cell": {"a": 4.092, "b": 15.799, "c": 10.8}, "sites": [["Cs", "4c", 0, 0.2587, 0.25], ["Er", "4a", 0, 0, 0], ["Zn", "4c", 0, 0.5407, 0.25], ["Se", "4c", 0, 0.946, 0.25], ["Se", "8f", 0, 0.3817, 0.5564]], "relaxed_in": "r²SCAN+rVV10", "starting_structure": "a measured one from the Crystallography Open Database"}, "values": {"band_gap_by_LC-ωPBE_in_eV": 7.68}, "notes_on_the_results": {"notes": ["Band gap (LC-ωPBE): 7.68 eV, indirect, from Γ to the zone-boundary point k = (0, 1, 0). The least direct gap is 7.79 eV, at Γ. r²SCAN+rVV10's own gap is 2.57 eV, and its least direct gap is 2.63 eV. Here k is in the reciprocal axes of the conventional cell."]}, "run_times": {"this_calculation": ["LC-ωPBE single point (12 atoms, 48 k-points): 2.5 min on 16 vCPUs (Intel Xeon).", "The DFT code, double-range-separated hybrid single point with band energies (12 atoms, 48 k-points, bands at 1 k-point): 2.6 min on 16 vCPUs (AMD EPYC).", "Together these used 81 vCPU-minutes."]}}